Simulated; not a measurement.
{"formula": "LaCuOS", "space_group": "P4/nmm", "property": "relaxed structure and ground state", "method": {"name": "r²SCAN", "program": "ABINIT 10.8.3", "in_general": "The crystal is relaxed with density functional theory in ABINIT, a plane-wave PAW code, using r²SCAN, a meta-GGA functional, with spin. DFT starts from a learned potential's guess (PET-MAD or PET-OMat) where that lies near the starting structure, and from the starting structure too where the guess goes far. A few collinear magnetic orders are tried wherever a moment survives, and the relaxation keeps the starting symmetry unless such an order lowers it. All this is at 0 K, for perfectly ordered crystals, without zero-point energy, spin–orbit coupling, a Hubbard U or long-range dispersion forces. ABINIT's PAW files are the JTH set, which was made with PBE.", "caveats": ["With this program's PAW files, the formation energies of some oxides, nitrides and fluorides lay 0.04 to 0.07 eV per atom from another program's in tests."]}, "values": {"volume_Å3_per_atom": 16.99, "density_g_per_cm3": 6.12, "formation_energy_eV_per_atom": -2.25, "band_gap_eV": 1.93, "least_direct_gap_eV": 1.93, "magnetic_order": "none"}, "structure": {"origin_choice": 2, "cell": {"a": 3.989, "c": 8.545}, "sites": [["La", "2c", 0.25, 0.25, 0.351], ["Cu", "2a", 0.75, 0.25, 0], ["O", "2b", 0.75, 0.25, 0.5], ["S", "2c", 0.25, 0.25, 0.842]], "relaxed_in": "r²SCAN", "starting_structure": "a measured one from the Crystallography Open Database", "before_relaxation": {"space_group": "P4/nmm", "origin_choice": 2, "cell": {"a": 3.996, "c": 8.517}, "sites": [["La", "2c", 0.25, 0.25, 0.3522], ["Cu", "2a", 0.75, 0.25, 0], ["O", "2b", 0.75, 0.25, 0.5], ["S", "2c", 0.25, 0.25, 0.839]]}}, "measured": ["Measured at an unlisted temperature: a = 3.996 Å and c = 8.517 Å (Ueda and Hosono, Thin Solid Films 411, 115, 2002; COD 1532334). The relaxed volume is the same. In the measured cell, the relaxed fractional coordinates put every atom within 0.03 Å of its measured place."], "notes_on_the_results": {"notes": ["Relaxed LaCuOS: space group P4/nmm, 8 atoms in the primitive cell, 16.99 Å³ per atom, 6.12 g/cm³", "Neighbours: La has 4 O at 2.37 Å and 4 S at 3.27 Å. Cu has 4 S at 2.41 Å and 4 Cu at 2.82 Å [CuS₄ tetrahedron]. O has 4 La at 2.37 Å. S has 4 Cu at 2.41 Å and 4 La at 3.27 Å. The shortest La–Cu distance is 3.60 Å and La–La 3.80 Å.", "Formation energy: −2.250 eV per atom, from double hcp La (space group P6_3/mmc), fcc Cu (space group Fm-3m), O₂ molecules and orthorhombic S₈ (space group Fddd).", "Magnetism: no moments survive from a start with parallel spins.", "Band gap (r²SCAN): 1.93 eV, direct, at Γ."]}, "run_times": {"this_calculation": ["ABINIT, r²SCAN single point, 2 runs (8 atoms): 99 s (144 k-points) and 2.7 min (75 k-points, spin-polarised, light settings) on 16 vCPUs.", "The learned potential PET-OMat, finite-difference Hessian to precondition DFT's relaxation (8 atoms): 8 s on 4 vCPUs (AMD EPYC).", "ABINIT, r²SCAN relaxation (8 atoms, 75 k-points, 2 steps): 2.3 min on 16 vCPUs (AMD EPYC).", "ABINIT, r²SCAN single point with band energies (8 atoms, 64 k-points, bands at 66 k-points): 5.0 min on 16 vCPUs (Intel Xeon).", "Together these used 3.1 vCPU-hours."]}}